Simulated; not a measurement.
{"formula": "Y5GaTe4", "space_group": "I4/m", "property": "orbital make-up of the electronic states", "method": {"name": "r²SCAN+rVV10, with Löwdin's projections of the states", "program": "our DFT code", "known_error": "In our tests on 61 crystals, our DFT code and VASP agreed within 0.05 eV on a centre and 1 point on a share nine times in ten, but another choice of orbitals often changes a share by 10 to 60% of itself, and typically moves a centre by 0.1 eV, or by 0.3 for an early metal's d and 0.7 for a metal's p."}, "notes": ["Our DFT code projects the states on free atoms' orbitals, made orthogonal by Löwdin's method, and our own script averages over energy, so counts and shares are approximate.", "A shell's centre is the mean energy of the middle 80% of its filled states, over all its element's atoms, and its marks are the means around their 10% and 90% points. Its count includes its share of the bonds, so a formally empty shell has one too.", "Energies are from the Fermi level, and states are counted down to −17 eV. A shell may have gaps between its marks, so its centre is a mean and needn't be a level. Weight in a distant band can pull a mark far out, and the centre too.", "Densities of states are of both spins, and are converged to about 5%, except beside narrow peaks and in dips. Those at the Fermi level are averaged over about 0.1 eV, so beside a steep edge they take in its tail.", "The rest of the states lies in shells that aren't named, such as most elements' outer s, or in no orbital, as between the atoms. Most metals' empty p shells aren't projected on, so their neighbours' counts and shares take in part of that weight.", "The d shell of Y is wide enough to take in part of the neighbours' states, so its weight in the filled states and at the Fermi level can be too high.", "These states are calculated without spin–orbit coupling, which would split Te 5p."], "values": {"filled_shells": {"Y 4d": {"electrons_per_atom": 2.1, "centre_eV": -3.07, "lower_mark_eV": null, "upper_mark_eV": -0.5}, "Ga 4s": {"electrons_per_atom": 1.2, "centre_eV": -6.23, "lower_mark_eV": -6.7, "upper_mark_eV": -4.8}, "Ga 4p": {"electrons_per_atom": 2.7, "centre_eV": -1.39, "lower_mark_eV": -3.5, "upper_mark_eV": -0.9}, "Te 5s": {"electrons_per_atom": 1.6, "centre_eV": -12.71, "lower_mark_eV": -13.1, "upper_mark_eV": -12.3}, "Te 5p": {"electrons_per_atom": 4.5, "centre_eV": -4.36, "lower_mark_eV": -5.5, "upper_mark_eV": -3.3}}, "states_at_the_fermi_level_per_eV_per_atom": 0.36, "mean_states_per_eV_per_atom_in_ranges_from_the_fermi_level": {"−1.5 to 0 eV": 0.47, "−0.3 to 0 eV": 0.3, "0 to 0.3 eV": 0.46, "0 to 1.5 eV": 0.66}, "shares_at_the_fermi_level_percent": {"Y 4d": 81, "Te 5p": 7, "Ga 4p": 5, "the rest": 6}, "states_at_the_fermi_level_per_eV_per_atom_of_its_element": {"Y 4d": 0.58, "Ga 4s": 0.004, "Ga 4p": 0.17, "Te 5s": 0.004, "Te 5p": 0.063}}, "structure": {"cell": {"a": 9.676, "c": 6.088}, "sites": [["Y", "2a", 0, 0, 0], ["Y", "8h", 0.2228, 0.4042, 0], ["Ga", "2b", 0, 0, 0.5], ["Te", "8h", 0.0923, 0.695, 0]], "relaxed_in": "r²SCAN+rVV10", "starting_structure": "a calculated one from the Alexandria database"}, "ground_state": {"method": "r²SCAN+rVV10", "program": "our DFT code", "energy_above_hull_meV_per_atom": 7, "magnetic_order": "none"}, "notes_on_the_results": {"notes": ["Part of Y 4d lies far down, among the s bands, which pull its lower mark down to −8.4 eV, so that isn't given as a value.", "Within 1.5 eV of the Fermi level the density of states, per eV and atom and averaged over about 0.1 eV, is highest (1.22) at −1.35 eV. It stays above half of that from −1.58 to −1.12 eV, which reaches beyond those 1.5 eV. Within 1.5 eV of the Fermi level it is lowest (0.17) at −0.65 eV."]}, "run_times": {"this_property": ["Our DFT code, r²SCAN+rVV10 single point with density of states (10 atoms, 7×7×7 k-mesh, 13×13×13 k-mesh for the density of states): 46 s on 16 vCPUs (AMD EPYC)."]}}